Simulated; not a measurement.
{"formula": "Rb2MoBr6", "space_group": "Fm-3m", "property": "refractive index and optical absorption", "method": {"name": "r²SCAN+U+rVV10 by independent particles, moved to HSE06's gap, without excitons, local fields, phonons or spin–orbit coupling", "program": "dft", "known_error": "We have no test on magnets, and in our tests on 54 other crystals with direct gaps over 1.2 eV, it missed the refractive index measured below the gap by 3% on average."}, "notes": ["In a magnet one shift for all transitions is crude, and those within an ion's own shell, which colour many such crystals, are missing. Its magnetic order, with its orbitals, has less symmetry than the given structure, and so adds to any difference between polarisations. Domains, or warmth, would average that part out.", "The onsets share the error of HSE06's gap. In our one test on a magnet of a 4d or 5d metal HSE06's gap was about 2 eV wider than the measured one, and in 44 magnetic insulators of 3d metals it missed by 0.7 eV on average.", "The remaining notes are on the crystal's structure and ground state.", "r²SCAN+U+rVV10 can choose the wrong magnetic order, or give one to a crystal that really has none."], "caution": "Some of these results are doubtful; see the notes after them.", "structure": {"cell": {"a": 10.456}, "sites": [["Rb", "8c", 0.25, 0.25, 0.25], ["Mo", "4a", 0, 0, 0], ["Br", "24e", 0.2443, 0, 0]], "relaxed_in": "r²SCAN+U+rVV10 (U = 2.7 eV on Mo)", "starting_structure": "a calculated one from the Materials Project"}, "values": {"refractive_index_at_long_wavelengths": 2.08, "electronic_permittivity": 4.32, "refractive_index_at_589_nm": 1.94, "abbe_number": null, "onset_of_direct_absorption_at_1_per_μm_eV": 1.67, "onset_above_band_gap_eV": 0.64, "onset_of_direct_absorption_at_10_per_μm_eV": 1.85, "direct_absorption_at_589_nm_per_μm": 9.1, "efficiency_of_an_ideal_solar_cell_0.5_μm_thick_by_direct_absorption_percent": 15.9}, "ground_state": {"method": "r²SCAN+U+rVV10", "program": "dft", "energy_above_hull_meV_per_atom": 3, "magnetic_order": "ferromagnetic", "kind_of_order_is_decided_in_this_method": false}, "notes_on_the_results": {"notes": ["Those differ slightly, which adds to the error of any difference between the runs, and can by itself fail a check.", "Every transition is moved up by 0.55 eV, which makes the least direct gap 1.44 eV, as in HSE06. The band gap in HSE06 is 1.03 eV, and without phonons nothing is absorbed between the two.", "The transition across r²SCAN+U+rVV10's least direct gap, at Γ, is forbidden or nearly so: its Kane energy 2|p|²/m is under 0.01 eV. The first transition at that point whose mean Kane energy is 1 eV or more lies 2.33 eV higher.", "The polarisations' onsets lie close together: their spread, from where one reaches 1 per μm to where all do, is 0.02 eV.", "Up to 8 eV, the mean ε₂, smoothed by 0.1 eV, has peaks of 2.4 at 1.9 eV, 3.7 at 4.5 eV and 2.4 at 6.8 eV.", "Light of 589 nm lies above the direct gap, so the index there is the real part of a complex one, which we haven't tested and which can change fast with the wavelength. The mean index doesn't rise from 656 nm to 486, where it is 2.41 and 1.86, so it has no Abbe number.", "Sunlight (AM1.5G) offers 46.8 mA/cm² above the band gap of 1.03 eV, of which a film 500 nm thick on a mirror, with no reflection at its front, absorbs 24.0 by direct transitions. With only the radiative loss of a perfect absorber with that gap, a film's efficiency would be 15.9%. With so indirect a gap a real film also absorbs with a phonon's help, as silicon does, and could be far more efficient.", "The order of its spins splits polarisations that the given structure makes alike, so the spread of the onsets is unsure, and the birefringence may owe something to that order.", "The remaining notes are on the crystal's structure and ground state.", "The magnetic order is undecided, since the lowest states are too close to rank with confidence. The spins lie 7.4 Å or more apart and hardly couple, so they would be paramagnetic at all but the lowest temperatures.", "The gap depends on the order: in r²SCAN+U+rVV10 and on the same k-points, another state, with opposed spins and no net moment, has a gap that is 0.25 eV wider.", "The gap in r²SCAN+U+rVV10 may be too narrow, but a U on Mo or W can also open a gap in a crystal that is really a metal."]}, "run_times": {"this_property": ["HSE06 single point with band energies, 2 runs (9 atoms, 3×3×3 k-mesh, bands at 3 k-points, spin-polarised): 11 to 28 s each on 16 vCPUs.", "PBEsol+U single point, 3 runs (9 atoms, 2×2×2 k-mesh, spin-polarised): 6 to 8 s each on 4 vCPUs (Intel Xeon), summing to 22 s.", "PBEsol+U search for the lowest filling of the orbitals (9 atoms, 2×2×2 k-mesh, spin-polarised, light settings): 9 s on 4 vCPUs (Intel Xeon).", "PBEsol+U single point, 2 runs (9 atoms, 2×2×2 k-mesh, spin-polarised): 11 to 40 s each on 4 vCPUs (Intel Xeon).", "r²SCAN+U+rVV10 single point with independent-particle optics (9 atoms, 128 k-points, 93 bands, k·p interpolation between the k-points, spin-polarised): 74 s on 4 vCPUs (Intel Xeon).", "r²SCAN+U+rVV10 single point with independent-particle optics (9 atoms, 128 k-points, 1 k-point for the optics, 21 empty bands, spin-polarised): 58 s on 4 vCPUs (Intel Xeon).", "Together these used 25 vCPU-minutes."]}}